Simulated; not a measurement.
{"formula": "Bi2Se2S", "space_group": "R3m", "property": "infrared spectrum", "method": {"name": "r²SCAN+rVV10, from the harmonic vibrations at Γ and the Born charges, with the response to a field in r²SCAN", "program": "dft", "known_error": "In our tests of r²SCAN on 200 measured infrared and Raman lines of 41 crystals, half of the frequencies were within 1.6% and nine in ten within 7%, soft ones worst, but no intensity was compared with a measurement."}, "notes": ["By symmetry, the optical modes are 4A1 + 4E, seen in both Raman and infrared spectra.", "Only a few kinds of bond are examined in naming a mode's motion, so it may also stretch others.", "The lines are at their harmonic, transverse frequencies. Stability away from Γ wasn't calculated. Intensities are areas, averaged over directions and for a mole of the formula as it's written. A relative one has the largest as 100. Brackets give the direction of the field that is absorbed. Only the main shares of the kinetic energy are given.", "r²SCAN can greatly overstate the polar distortion of a salt of Pb or Bi, and the frequencies and the static permittivity may then be well off.", "The remaining notes are on the crystal's structure and ground state.", "The ground state's two gaps alone don't show whether spin–orbit coupling has inverted the bands.", "Without spin–orbit coupling, the gap in r²SCAN+rVV10 of a compound of Pb, Bi or Po can be far wider than the real one, as it is in PbTe and Bi₂Te₃.", "With spin–orbit coupling a gap in r²SCAN+rVV10 is usually too narrow, unless the bands are inverted, so it needn't be nearer the real one than the gap without."], "caution": "Some of these results are doubtful; see the notes after them.", "structure": {"cell": {"a": 4.104, "c": 28.899}, "sites": [["Bi", "3a", 0, 0, 0], ["Bi", "3a", 0, 0, 0.1981], ["Se", "3a", 0, 0, 0.3876], ["Se", "3a", 0, 0, 0.5985], ["S", "3a", 0, 0, 0.8168]], "relaxed_in": "r²SCAN+rVV10", "starting_structure": "a calculated one from the Open Quantum Materials Database"}, "values": {"infrared_active_lines": 8, "strongest_line_cm-1": 80, "its_intensity_km_per_mol": 2077, "total_intensity_km_per_mol": 3123, "highest_polar_longitudinal_frequency_cm-1": 246, "lines": [{"frequency_cm-1": 41, "symmetry": "E (⊥ c)", "relative_intensity": 0, "raman_active": true, "kinetic_energy": "Bi 89%"}, {"frequency_cm-1": 78, "symmetry": "A1 (∥ c)", "relative_intensity": 0, "raman_active": true, "kinetic_energy": "Bi 77%, Se 16%"}, {"frequency_cm-1": 80, "symmetry": "E (⊥ c)", "relative_intensity": 100, "raman_active": true, "kinetic_energy": "Se 66%, Bi 28%", "motion": "stretches Bi–Se"}, {"frequency_cm-1": 138, "symmetry": "E (⊥ c)", "relative_intensity": 4, "raman_active": true, "kinetic_energy": "Se 90%", "motion": "stretches Bi–Se"}, {"frequency_cm-1": 154, "symmetry": "A1 (∥ c)", "relative_intensity": 7, "raman_active": true, "kinetic_energy": "Se 87%", "motion": "stretches Bi–Se"}, {"frequency_cm-1": 182, "symmetry": "A1 (∥ c)", "relative_intensity": 2, "raman_active": true, "kinetic_energy": "Se 69%, Bi 29%", "motion": "stretches Bi–Se"}, {"frequency_cm-1": 194, "symmetry": "E (⊥ c)", "relative_intensity": 35, "raman_active": true, "kinetic_energy": "S 86%", "motion": "stretches Bi–S"}, {"frequency_cm-1": 242, "symmetry": "A1 (∥ c)", "relative_intensity": 2, "raman_active": true, "kinetic_energy": "S 86%", "motion": "stretches Bi–S"}]}, "ground_state": {"method": "r²SCAN+rVV10", "program": "dft", "energy_above_hull_meV_per_atom": 23, "magnetic_order": "none"}, "notes_on_the_results": {"notes": ["The Born charges, as means over directions and each element's atoms, are 5.10 for Bi, −3.36 for Se and −3.49 for S. A line's dipole needn't follow from the mean Born charges, since their principal values run from 2.31 to 6.74 for Bi, from −4.50 to −0.63 for Se and from −4.58 to −1.29 for S.", "Spin–orbit coupling more than halves the gap in r²SCAN+rVV10, so these values, which leave it out, may be far off.", "The remaining notes are on the crystal's structure and ground state.", "The crystal lies 23 meV per atom above another structure of this formula, one built by analogy with a form of Bi₂Te₂S, in space group R-3m."]}, "run_times": {"this_property": ["r²SCAN+rVV10 finite-difference Γ-point phonons with their ground state (5 atoms, 200 k-points): 34 s on 16 vCPUs (AMD EPYC).", "r²SCAN DFPT permittivity and Born charges with their ground state (5 atoms, 200 k-points, 675-point k-mesh for the density and further k-points of its own for the field's response): 57 s on 16 vCPUs (AMD EPYC).", "Together these used 24 vCPU-minutes."]}}